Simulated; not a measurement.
{"material": "A free film of anatase (I4₁/amd) TiO2 with (110) faces, 6 layers of cations thick, at its crystal's own lattice, bare", "series": ["A free film of anatase (I4₁/amd) TiO2 with (110) faces, at its crystal's own lattice, bare. What changes is the thickness."], "method": "Plane-wave PAW DFT in VASP 6.6.1, with static nuclei and a 600 eV cutoff, on a neutral periodic film of Ti6O12 with 14 Å of vacuum and a dipole correction. It was cut from the crystal's r²SCAN+rVV10 structure (indexed on a cell of 3.775, 3.775 and 9.530 Å at 90.0°, 90.0° and 90.0°), with a face of 5.338 × 5.462 Å at 60.7°. Energies are on a 3×3 k-mesh. Levels are on a 2×2 one with Γ, which can miss a band's edge, and so are HSE06's energies, as differences from r²SCAN+rVV10's. One-shot HSE06 is HSE06's energy and levels on r²SCAN+rVV10's orbitals, without self-consistency. There is no vibrational energy, substrate or electrode. The learned potential PET-MAD, with an electrostatic term of ours, relaxed 173 arrangements of a face on 1 cut between the layers of cations, with the inside held, and then 18 whole films. With its steps, r²SCAN+rVV10 relaxed 1 structure. No larger cell was searched, and no other phase unless the film fell into it. Every atom was free, with no symmetry. The other functionals' values are single points on that structure and on its crystal's. By our own marks, a film keeps its phase if at most a twentieth of its middle layers' bonds break, as few are new, and as vectors they lie within 0.35 Å of the crystal's on average. A bond that moves by over 1.2 Å counts as broken.", "known_errors": ["r²SCAN+rVV10's bare surface energies, as means over Wulff shapes, against 17 measured on oxides, nearly all by calorimetry on powders: 28% off on average (our mark is 25%), and 7 are too large in size; the changes between them are 79% off (mark 50%), and 37 of 49 go the right way. This missed our marks. The measurements disagree too: monoclinic ZrO2 has 3.45 J/m² by its heat of solution (Radha et al., 2009), and 1.93 by that of adsorbing water (Drazin and Castro, 2015).", "r²SCAN+rVV10's shifts of the outer atoms, against 18 from diffraction on TiO2, Al2O3, MgO and ZnO: 64% off on average (our mark is 40%), and 12 are too large in size; 16 of 18 have the right sign. This missed our marks.", "The crystals' ionisation energies in HSE06, one-shot or self-consistent, against 9 from photoemission on oxides and GaN: 7% off on average (our mark is 10%), and 3 are too large in size; the changes between them are 71% off (mark 50%), and 24 of 27 go the right way. This missed our marks.", "A search with twice the effort, from another seed, found a lower form, by over 0.02 J/m², in 0 of 40 bare films that keep their phase. The largest gain was 0.00 J/m², or 0% of their mean surface energy.", "The records give the forms so found, but a film with no such start may have missed as much.", "In PBEsol, Quantum ESPRESSO's energies for each area differ from VASP's by 1.1% on average, in 82 of our bare films.", "On average over the 83 of our bare TiO2 films that had both, one-shot HSE06 differs from self-consistent HSE06 by 1.2% in the energy for each area, -0.04 eV (-0.4%) in the ionisation energy and +0.40 eV (+10.1%) in the gap.", "All these functionals put the anatase, brookite and α-PbO₂-type crystals under rutile, but calorimetry has the first two 27 and 7 meV per cation over it (Ranade et al., 2002), so comparisons of TiO2's phases are biased against rutile."], "thickness_at_the_crystal's_density_nm": 0.8, "r²SCAN+rVV10_phase": "Of the 24 bonds that its middle has as cut, it has broken 0, and it has made 0 new. As vectors they lie 0.27 Å from the crystal's. The coordination there is 5.8. So it keeps its phase.", "energies": {"about": "The film's energy over that of its crystal, for the area of its two faces, so it's their mean.", "surface_energy_J_per_m2": {"r²SCAN+rVV10": 1.46, "r²SCAN": 1.274, "PBEsol": 1.142, "LDA": 1.37, "one-shot HSE06": 1.159, "HSE06": 1.171, "spread_as_percent_of_the_main_value": 22}, "the_compound's_usual_phase": "rutile (P4₂/mnm)", "the_film's_energy_over_that_phase's_crystal_meV_per_cation": {"r²SCAN+rVV10": 768.3, "r²SCAN": 631.7, "PBEsol": 540.9, "LDA": 689.3, "one-shot HSE06": 522.9, "HSE06": 528.1}, "its_own_crystal's_part_of_that_meV_per_cation": {"r²SCAN+rVV10": -4.3, "r²SCAN": -42.5, "PBEsol": -63.4, "LDA": -35.8, "one-shot HSE06": -90.5, "HSE06": -91.7}}, "r²SCAN+rVV10_stress": {"about": "The film's stress beyond its crystal's, as the mean of its two faces. It's positive where a face would shrink, and x is along the cell's first axis.", "surface_stress_N_per_m": {"xx": -1.47, "yy": 0.65, "xy": -0.76}}, "levels_eV": {"the_top's_vacuum_over_the_bottom's": {"r²SCAN+rVV10": 0.0, "r²SCAN": 0.0, "PBEsol": 0.0, "LDA": 0.0, "HSE06": 0.0}, "about_the_edges": "Against the vacuum beside each face. The film's own edges are its last filled and first empty levels, wherever in the film they lie. The crystal's edges are those of the bulk, placed by the mean potential at the middle layers' cations, so they leave out surface states and confinement.", "the_film's_own_edges": {"r²SCAN+rVV10": {"top": {"ionisation_energy": 7.38, "electron_affinity": 4.26}, "bottom": {"ionisation_energy": 7.38, "electron_affinity": 4.25}, "gap": 3.12}, "one-shot HSE06": {"top": {"ionisation_energy": 8.08, "electron_affinity": 3.39}, "bottom": {"ionisation_energy": 8.08, "electron_affinity": 3.39}, "gap": 4.69}, "HSE06": {"top": {"ionisation_energy": 8.09, "electron_affinity": 3.79}, "bottom": {"ionisation_energy": 8.09, "electron_affinity": 3.79}, "gap": 4.3}}, "the_crystal's_edges": {"r²SCAN+rVV10": {"top": {"ionisation_energy": 7.17, "electron_affinity": 4.64}, "bottom": {"ionisation_energy": 7.17, "electron_affinity": 4.64}, "gap": 2.53}, "one-shot HSE06": {"top": {"ionisation_energy": 7.87, "electron_affinity": 3.81}, "bottom": {"ionisation_energy": 7.87, "electron_affinity": 3.81}, "gap": 4.06}, "HSE06": {"top": {"ionisation_energy": 7.88, "electron_affinity": 4.21}, "bottom": {"ionisation_energy": 7.88, "electron_affinity": 4.21}, "gap": 3.68}}}, "r²SCAN+rVV10_structure": {"about": "Coordinations are Hoppe's effective ones, with their weighted bond lengths. An anion's charge is Bader's, with its hydrogens'. A face's anions are those down to 1.2 Å under its outer layer of cations.", "space_group_within_0.05_A": "P-1", "its_cut_leaves_two_like_faces": true, "the_crystal": {"coordination": 6.0, "bond_A": 1.945, "bader_charge_e": 2.36, "anions": ["4 O on 3 cations at 1.95 Å, -1.18 e"]}, "layers_of_cations_from_the_top": {"coordination": [4.0, 5.3, 5.8, 5.8, 5.3, 4.0], "bond_A": [1.81, 1.952, 1.933, 1.933, 1.952, 1.81], "bader_charge_e": [2.21, 2.28, 2.34, 2.34, 2.28, 2.21]}, "spacings_between_them_A": [0.744, 1.752, 0.99, 1.753, 0.744], "their_changes_from_the_crystal's_percent": [-44.2, 31.3, -25.8, 31.3, -44.2], "each_face's_anions_and_any_foreign_ones_inside": {"top": ["2 O on 2 cations at 1.84 Å, -1.08 e", "1 O on 3 cations at 1.96 Å, -1.17 e"], "bottom": ["2 O on 2 cations at 1.84 Å, -1.08 e", "1 O on 3 cations at 1.96 Å, -1.17 e"]}, "cell_A": [[5.338, 0.0, 0.0], [2.669, 4.765, 0.0], [0.0, 0.0, 21.2]], "fractional_positions": {"O": "0.6421 0.1232 0.6694; 0.3130 0.8634 0.6569; 0.7710 0.5557 0.6007; 0.3332 0.4054 0.5820; 0.8079 0.9030 0.5380; 0.2142 0.0777 0.5322; 0.7875 0.4219 0.4678; 0.1937 0.5966 0.4620; 0.6685 0.0941 0.4180; 0.2307 0.9439 0.3993; 0.6885 0.6362 0.3431; 0.3594 0.3765 0.3306", "Ti": "0.5165 0.4876 0.6411; 0.5109 0.9898 0.6060; 0.0106 0.4942 0.5233; 0.9910 0.0054 0.4767; 0.4906 0.5098 0.3940; 0.4851 0.0120 0.3589"}}, "run_times": ["a crystal's r²SCAN+rVV10 relaxation in VASP, with steps from PET-MAD, 2 runs (6 atoms): 218 to 370 s each on 8 vCPUs (AMD EPYC, Intel Xeon).", "a search of the faces with the learned potential PET-MAD, 2 runs (18 atoms): 89 to 125 s each on 16 vCPUs (AMD EPYC).", "a film's r²SCAN+rVV10 relaxation in VASP, with steps from PET-MAD (18 atoms): 622 s on 8 vCPUs (AMD EPYC).", "a film's single points in VASP, in r²SCAN+rVV10, r²SCAN, PBEsol and the LDA, with Bader's charges by critic2 (18 atoms): 533 s on 8 vCPUs (AMD EPYC).", "a film's one-shot HSE06 single point in VASP, after one in r²SCAN+rVV10 (18 atoms): 271 s on 16 vCPUs (Intel Xeon).", "a film's HSE06 single point in VASP, after one in r²SCAN+rVV10 (18 atoms): 752 s on 16 vCPUs (Intel Xeon).", "a crystal's single points in VASP, in r²SCAN+rVV10, r²SCAN, PBEsol and the LDA, with Bader's charges by critic2, 3 runs (6 atoms): 147 to 302 s each on 8 vCPUs (AMD EPYC).", "a crystal's one-shot HSE06 single point in VASP, after one in r²SCAN+rVV10, 3 runs (6 atoms): 56 to 351 s each on 8 vCPUs (AMD EPYC).", "a crystal's HSE06 single point in VASP, after one in r²SCAN+rVV10 (6 atoms): 639 s on 8 vCPUs (AMD EPYC).", "a crystal's HSE06 single point in VASP, after one in r²SCAN+rVV10 (6 atoms): 1,172 s on 16 vCPUs (AMD EPYC).", "a crystal's HSE06 single point in VASP, after one in r²SCAN+rVV10 (6 atoms): 2,179 s on 32 vCPUs (AMD EPYC).", "a crystal's r²SCAN+rVV10 relaxation in VASP, with steps from PET-MAD, 2 runs (12 to 24 atoms): 394 to 976 s each on 16 vCPUs (AMD EPYC, Intel Xeon)."]}